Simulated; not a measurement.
{"formula": "InVO4", "space_group": "I4_1/amd", "property": "Seebeck coefficient against doping and temperature", "of": {"carriers": "holes"}, "method": {"name": "Boltzmann equation at a constant relaxation time, on r²SCAN's bands with spin–orbit coupling", "program": "The DFT code and BoltzTraP2 26.3.1", "known_error": "In our only tests with gaps over 1 eV in r²SCAN, on three oxides and TiCoSb, whose gaps reach 2.2 eV, it fell short of all 14 measured coefficients, typically by a third."}, "notes": ["BoltzTraP2 interpolated the bands from 60 k-points that symmetry leaves distinct, and misses further points near the edges by about 1 meV.", "Each mass is that of one parabolic band with as many holes and the same conductivity or Seebeck coefficient.", "The values without an axis are for grains of all orientations side by side.", "While one sign of carrier conducts, the coefficient depends on how the relaxation time changes with energy, and not on its length. The second set of values has scattering in proportion to the density of states, which in doped crystals missed measurements by more, nearly always falling short, and sometimes had the wrong sign.", "Doping only moves the Fermi level in the static crystal's bands, which is crude at 10²¹ per cm³. Phonon drag and polarons are left out, and whether the crystal can be so doped or so heated isn't calculated.", "The remaining notes are on the crystal's structure and ground state.", "In our tests on thirteen oxides of pentavalent V, the gap in r²SCAN was from 13% narrower than the measured one to 30% wider, and more often wider."], "caution": "Some of these results are doubtful; see the notes after them.", "values": {"net_doping_per_cm3": [1e+18, 1e+19, 1e+20, 1e+21], "seebeck_coefficient_microvolt_per_K": {"300 K": [677, 479, 282, 106], "600 K": [764, 566, 369, 183], "900 K": [825, 627, 429, 239]}, "seebeck_coefficient_with_scattering_by_density_of_states_microvolt_per_K": {"300 K": [635, 437, 243, 71], "600 K": [708, 510, 312, 121], "900 K": [754, 556, 358, 165]}, "seebeck_coefficient_by_axis_microvolt_per_K": {"a": {"300 K": [678, 479, 283, 106], "600 K": [764, 566, 368, 181], "900 K": [823, 624, 427, 236]}, "c": {"300 K": [675, 477, 281, 107], "600 K": [767, 569, 372, 187], "900 K": [831, 633, 436, 246]}}, "conductivity_over_relaxation_time_1e18_per_ohm_m_s": {"300 K": [0.0073, 0.073, 0.73, 7.4], "600 K": [0.007, 0.07, 0.69, 6.7], "900 K": [0.0061, 0.061, 0.6, 5.8]}, "conductivity_over_relaxation_time_by_axis_1e18_per_ohm_m_s": {"a": {"300 K": [0.0081, 0.081, 0.81, 8.3], "600 K": [0.0077, 0.077, 0.77, 7.4], "900 K": [0.0067, 0.067, 0.67, 6.4]}, "c": {"300 K": [0.0057, 0.057, 0.57, 5.7], "600 K": [0.0054, 0.054, 0.54, 5.2], "900 K": [0.0048, 0.048, 0.48, 4.6]}}, "fermi_level_below_the_valence_band_top_eV": {"300 K": [-0.14, -0.08, -0.02, 0.08], "600 K": [-0.33, -0.21, -0.09, 0.05], "900 K": [-0.55, -0.38, -0.2, 0.0]}, "conductivity_mass_in_electron_masses": {"300 K": [3.9, 3.9, 3.9, 3.8], "600 K": [4.0, 4.1, 4.1, 4.2], "900 K": [4.6, 4.6, 4.7, 4.9]}, "seebeck_mass_in_electron_masses": {"300 K": [4.1, 4.1, 4.1, 3.9], "600 K": [4.1, 4.1, 4.1, 4.1], "900 K": [4.3, 4.3, 4.4, 4.4]}, "highest_power_factor_over_relaxation_time_1e10_W_per_m_K2_s": {"300 K": 8.8, "600 K": 22, "900 K": 33}, "doping_at_that_power_factor_per_cm3": {"300 K": 6e+20, "600 K": 1e+21, "900 K": 1e+21}, "seebeck_coefficient_at_that_power_factor_microvolt_per_K": {"300 K": 140, "600 K": 183, "900 K": 239}, "gap_of_these_bands_eV": 3.01}, "structure": {"origin_choice": 2, "cell": {"a": 6.807, "c": 6.33}, "sites": [["In", "4a", 0, 0.75, 0.125], ["V", "4b", 0, 0.25, 0.375], ["O", "16h", 0, 0.0551, 0.2051]], "relaxed_in": "r²SCAN", "starting_structure": "a calculated one from the Open Quantum Materials Database"}, "ground_state": {"method": "r²SCAN", "program": "dft", "energy_above_hull_meV_per_atom": 61, "magnetic_order": "none"}, "notes_on_the_results": {"notes": ["The bands have a gap of 3.01 eV, against a gap of 3.01 eV without spin–orbit coupling.", "Within 0.3 eV of their top, the valence bands have maxima at Γ (one valley), at Γ (one valley, 0.19 eV lower) and at Γ (one valley, 0.21 eV lower).", "The highest power factor is sought among the dopings of 10¹⁷ to 10²¹ per cm³ that give the coefficient the carriers' own sign, and leave the Fermi level within 0.5 eV of the gap. At 600 and 900 K it is still rising at one of those limits.", "The remaining notes are on the crystal's structure and ground state.", "The crystal lies 61 meV per atom above another structure of this formula, a measured one (COD 2106117) in space group Cmcm."]}, "run_times": {"this_property": ["r²SCAN+SOC single point with band energies, 2 runs (12 atoms, 4×4×4 k-mesh): 10 s (bands at 36 k-points) and 12 s (bands at 48 k-points) on 16 vCPUs (Intel Xeon).", "BoltzTraP2, band interpolation and Boltzmann transport (12 atoms, 14 bands, 60 irreducible k-points): 5 s on 4 vCPUs (AMD EPYC).", "BoltzTraP2, band interpolation and search for valleys (12 atoms, 14 bands, 60 irreducible k-points): 2 s on 4 vCPUs (AMD EPYC).", "Together these used 6.3 vCPU-minutes."]}}